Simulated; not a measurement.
{"formula": "C30H16N4", "space_group": "P-1", "property": "band gap", "method": {"name": "HSE06, without phonons or spin–orbit coupling, but for the values that name the coupling", "program": "dft", "known_error": ""}, "notes": ["Coordinates of k are in the reciprocal axes of the conventional cell."], "values": {"band_gap_eV": 1.05, "gap_type": "indirect", "valence_top_at": "zone-boundary point k = (0.5, 0, 0)", "conduction_bottom_at": "zone-boundary point k = (0, 0.5, 0.5)", "least_direct_gap_eV": 1.09, "least_direct_gap_at": "Γ", "band_gap_with_spin_orbit_eV": 1.05}, "structure": {"cell": {"a": 7.006, "b": 7.806, "c": 9.16, "alpha": 79.97, "beta": 89.99, "gamma": 86.08}, "sites": [["C", "2i", 0.0064, 0.4442, 0.3613], ["C", "2i", 0.0448, 0.6679, 0.5173], ["C", "2i", 0.0536, 0.6169, 0.3742], ["C", "2i", 0.1072, 0.7329, 0.2503], ["C", "2i", 0.1199, 0.6889, 0.1069], ["C", "2i", 0.1517, 0.9047, 0.26], ["C", "2i", 0.3043, 0.0197, 0.7389], ["C", "2i", 0.3051, 0.0736, 0.8773], ["C", "2i", 0.3559, 0.1298, 0.6131], ["C", "2i", 0.3583, 0.2372, 0.8883], ["C", "2i", 0.4146, 0.3516, 0.7618], ["C", "2i", 0.4141, 0.2981, 0.6206], ["C", "2i", 0.4723, 0.5198, 0.7724], ["C", "2i", 0.471, 0.4168, 0.4922], ["C", "2i", 0.4707, 0.3697, 0.3487], ["H", "2i", 0.0112, 0.4042, 0.2536], ["H", "2i", 0.079, 0.7987, 0.5275], ["H", "2i", 0.2603, 0.8907, 0.7323], ["H", "2i", 0.2633, -0.0137, 0.9751], ["H", "2i", 0.3507, 0.0862, 0.5074], ["H", "2i", 0.3552, 0.2802, 0.9948], ["H", "2i", 0.4236, 0.2445, 0.3346], ["H", "2i", 0.4687, 0.5593, 0.8801], ["N", "2i", 0.1331, 0.6588, 0.9877], ["N", "2i", 0.1868, 0.0461, 0.2668]], "relaxed_in": "r²SCAN+rVV10", "starting_structure": "a measured one from the Crystallography Open Database"}, "ground_state": {"method": "r²SCAN+rVV10", "program": "dft", "energy_above_hull_meV_per_atom": 270, "band_gap_eV": 0.62, "magnetic_order": "none"}, "notes_on_the_results": {"notes": ["Spin–orbit coupling doesn't change the gap in r²SCAN on this structure, and so is taken not to change HSE06's."]}, "run_times": {"this_property": ["HSE06 single point with band energies (50 atoms, 36 k-points, bands at 7 k-points): 46 s on 32 vCPUs (Intel Xeon).", "r²SCAN single point, 2 runs (50 atoms): 10 s (24 k-points) and 18 s (90 k-points) on 16 vCPUs (Intel Xeon).", "r²SCAN single point with band energies, 2 runs (50 atoms, 48 k-points): 28 s (bands at 52 k-points) and 55 s (bands at 156 k-points) on 16 vCPUs (Intel Xeon).", "r²SCAN+SOC single point with band energies (50 atoms, 36 k-points, with a search for the band edges over many further k-points): 71 s on 16 vCPUs (Intel Xeon).", "Together these used 73 vCPU-minutes.", "Of these, the runs added for a study of the band edges with spin–orbit coupling (methods run: r²SCAN, r²SCAN+SOC) used 49 vCPU-minutes.", "A calculation may also rest on runs that weren't added for it."]}}